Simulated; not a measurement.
{"material": "amorphous Ni₆₇W₁₇Zr₁₆", "nominal_atomic_percent": {"Ni": 67.0, "W": 17.0, "Zr": 16.0}, "how_its_cells_were_made": "The learned potential PET-MAD-S 1.6 cooled 6 melts of about 100 atoms (starting temperature 2000 to 2400 K) at 16 to 19 K/ps, with its pressure corrected to DFT's, to 45% of their starting temperature, and then to 300 K in a few ps. VASP, in r²SCAN at one k-point, without spin, then relaxed each glass's atoms and volume at 0 K. So fast a quench leaves more disorder than a real glass has, and the composition may really crystallise or unmix.", "cell": "Number 6 of 6. One cell's values scatter about the glass's.", "atoms_in_the_cell": {"Ni": 67, "W": 17, "Zr": 16}, "structure": {"method": "A learned potential's quench, relaxed in r²SCAN by VASP.", "cubic_cell_side_angstrom": 10.989, "positions_angstrom": {"Ni": [[6.44, 9.48, 8.23], [9.28, 1.48, 10.91], [2.18, 8.51, 2.26], [4.09, 1.18, 1.0], [5.13, 10.4, 5.92], [8.84, 1.65, 5.72], [3.02, 8.88, 9.2], [0.3, 9.6, 0.94], [10.04, 6.0, 8.98], [5.56, 3.2, 10.64], [10.79, 0.43, 6.67], [2.73, 0.41, 5.77], [2.04, 4.57, 1.67], [10.45, 0.55, 2.12], [5.8, 4.94, 3.55], [9.16, 6.85, 7.01], [2.54, 0.53, 9.67], [1.95, 10.85, 2.79], [4.21, 1.77, 6.94], [0.87, 4.26, 8.69], [5.19, 7.4, 9.47], [3.64, 4.05, 3.55], [8.74, 10.52, 7.19], [7.53, 2.43, 9.23], [6.91, 7.26, 7.74], [4.34, 4.34, 1.31], [1.09, 9.99, 5.18], [6.71, 1.14, 0.17], [4.08, 10.57, 7.96], [0.58, 6.32, 7.06], [2.62, 10.01, 0.43], [1.67, 7.9, 10.88], [2.17, 8.09, 6.76], [5.41, 3.41, 8.21], [7.31, 3.42, 6.88], [4.72, 1.45, 9.37], [0.53, 8.16, 8.63], [10.29, 5.57, 5.33], [1.08, 4.12, 6.29], [9.5, 10.53, 4.8], [5.77, 9.13, 3.75], [7.97, 10.86, 9.44], [9.82, 5.82, 3.12], [9.51, 1.56, 8.36], [1.38, 1.06, 0.77], [4.6, 5.07, 9.7], [6.25, 0.05, 2.24], [8.08, 9.57, 3.21], [0.4, 2.19, 9.9], [2.69, 2.8, 5.27], [0.58, 5.36, 10.77], [9.68, 3.82, 9.95], [5.39, 6.97, 4.99], [4.15, 9.9, 2.2], [3.04, 6.02, 0.23], [1.66, 10.17, 7.68], [4.56, 8.19, 7.16], [7.06, 2.88, 4.57], [2.25, 2.37, 2.6], [9.29, 7.72, 4.53], [3.16, 4.0, 7.64], [6.23, 8.72, 1.45], [4.11, 8.05, 0.53], [7.01, 0.29, 4.57], [9.33, 7.94, 1.95], [9.72, 3.52, 4.29], [8.99, 8.68, 8.64]], "W": [[7.79, 3.35, 0.52], [10.54, 8.79, 6.49], [6.07, 5.99, 0.7], [5.89, 2.66, 2.2], [7.19, 7.05, 2.9], [7.49, 7.79, 10.38], [10.9, 9.26, 3.28], [8.32, 1.56, 2.81], [1.16, 4.58, 3.9], [0.68, 6.62, 1.88], [3.0, 5.73, 5.61], [1.04, 7.3, 4.53], [5.04, 5.77, 7.26], [8.0, 4.39, 2.78], [10.23, 7.8, 10.65], [9.01, 5.76, 0.54], [5.0, 3.73, 5.64]], "Zr": [[5.19, 10.15, 10.43], [10.88, 10.62, 9.47], [6.61, 0.98, 7.25], [2.75, 3.16, 10.48], [9.79, 3.78, 7.17], [7.36, 5.11, 9.05], [8.47, 10.17, 0.82], [2.49, 6.35, 8.76], [7.62, 5.54, 5.48], [3.9, 6.62, 2.78], [0.43, 1.53, 4.37], [1.63, 1.88, 7.66], [3.42, 8.98, 4.7], [7.32, 8.84, 5.78], [10.73, 3.26, 1.51], [4.38, 1.09, 3.97]]}}, "density": {"method": "The volume that VASP's r²SCAN gave after the learned potential's quench.", "known_error": "Against 31 measured amorphous metals it was 3% high on average, and its root-mean-square error in a change was 9%.", "g_per_cm3": 10.7}, "resistivity": {"method": "Calculated by the Kubo–Greenwood formula, in r²SCAN without spin, by our plane-wave PAW DFT code, at 500 eV on a shifted 3×3×3 mesh. The formula's delta function is broadened to a half-width of 0.1 eV at 1/e of its height. The conductivity is averaged over the axes. The structure is VASP's relaxed one, with no thermal motion, so the temperature enters only by the Fermi function. Spin–orbit coupling, localisation beyond the cell, and a real sample's impurities, voids and surfaces are left out.", "known_error": "It narrowly missed our bar on 93 measured amorphous metals with under 40% of Mn, Fe and Co. It was about 10% low on average, and the root-mean-square error of the logarithm was 26% (32% among films), against 53% for one constant. By a split made afterwards, the 71 that are based on transition metals give 21% against 28%, with 83% of clearly different pairs in the right order, where our bar is 85%. All ten that measure over 300 µΩ cm came out at 0.4 to 0.7 of that. Only one of the 93 held nitrogen, and none was a boride or phosphide of an early transition metal.", "at_300_k_microohm_cm": 142.0, "at_other_broadenings_microohm_cm": {"0.05 eV": 149.0, "0.2 eV": 142.0, "0.4 eV": 139.0}, "notes_on_the_results": {"cautions": ["Among the checked alloys that were calculated at 100 to 200 µΩ cm, one constant did as well as this method (22%), so a small difference from another such alloy may not be real."]}}, "density_of_states": {"method": "Our sums over the same levels, in r²SCAN without spin, by our plane-wave PAW DFT code, each broadened by exp(−x²/s²) with s = 0.15 eV, and counting both spins.", "known_error": "It wasn't checked against measurements. A measured Sommerfeld coefficient is larger than the bare one, by the electrons' coupling to vibrations and spins.", "at_the_fermi_level_per_ev_and_atom": 0.84}, "run_times": ["r²SCAN ground state and Kubo–Greenwood sums in our DFT code (100 atoms): 309 s on 16 vCPUs (AMD EPYC)."]}